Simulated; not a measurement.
{"formula": "SrCoRuO5", "space_group": "C2/c", "property": "band gap", "method": {"name": "HSE06, without phonons or spin–orbit coupling", "program": "dft", "known_error": "In our tests on 44 magnetic insulators of 3d metals, HSE06 missed the measured gap, mostly an edge of absorption, by 0.7 eV on average, and was usually too wide."}, "notes": ["The least direct gap is taken within one spin.", "An atomic sphere holds only a third to three quarters of a 4d or 5d ion's spin.", "Coordinates of k are in the reciprocal axes of the conventional cell.", "The remaining notes are on the crystal's structure and ground state.", "r²SCAN+U can choose the wrong magnetic order, or give one to a crystal that really has none."], "caution": "Some of these results are doubtful; see the notes after them.", "values": {"band_gap_eV": 1.59, "gap_type": "between opposite spins", "valence_top_at": "zone-boundary point k = (0, 1, 0)", "conduction_bottom_at": "Γ", "least_direct_gap_eV": 1.99, "least_direct_gap_at": "Γ", "sizes_of_the_largest_moments_within_atomic_spheres_μB": {"Co": 2.84, "Ru": 1.58, "O": 0.22}}, "structure": {"cell": {"a": 6.588, "b": 9.244, "c": 7.278, "beta": 111.84}, "sites": [["Sr", "4e", 0, 0.3326, 0.25], ["Co", "4e", 0, 0.6835, 0.25], ["Ru", "4a", 0, 0, 0], ["O", "4e", 0, 0.0677, 0.25], ["O", "8f", 0.094, 0.1935, 0.598], ["O", "8f", 0.1954, 0.4408, 0.9267]], "relaxed_in": "r²SCAN+U (U = 2.3 eV on Co)", "starting_structure": "a calculated one from the Alexandria database"}, "ground_state": {"method": "r²SCAN+U", "program": "dft", "energy_above_hull_meV_per_atom": 37, "band_gap_eV": 0.35, "magnetic_order": "ferrimagnetic"}, "notes_on_the_results": {"notes": ["The valence top is in the minority spin, and the conduction bottom in the other.", "HSE06 can hold up moments and open a false gap in a compound of a 4d or 5d metal that is really a metal, as many ruthenates and molybdates are.", "The remaining notes are on the crystal's structure and ground state.", "The ground state leaves out spin–orbit coupling, which is strong on Ru, and can change or remove the moments, and with them the order and any gap."]}, "run_times": {"this_property": ["HSE06 single point with band energies (16 atoms, 45 k-points, bands at 6 k-points, spin-polarised): 63 s on 16 vCPUs (AMD EPYC)."]}}